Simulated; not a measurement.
{"formula": "Ti6MoAl5", "space_group": "Cmmm", "property": "orbital make-up of the electronic states", "method": {"name": "r²SCAN, with Löwdin's projections of the states", "program": "our DFT code", "known_error": "In our tests on 61 crystals, our DFT code and VASP agreed within 0.05 eV on a centre and 1 point on a share nine times in ten, but another choice of orbitals often changes a share by 10 to 60% of itself, and typically moves a centre by 0.1 eV, or by 0.3 for an early metal's d and 0.7 for a metal's p."}, "notes": ["Our DFT code projects the states on free atoms' orbitals, made orthogonal by Löwdin's method, and our own script averages over energy, so counts and shares are approximate.", "A shell's centre is the mean energy of the middle 80% of its filled states, over all its element's atoms, and its marks are the means around their 10% and 90% points. Its count includes its share of the bonds, so a formally empty shell has one too.", "Energies are from the Fermi level, and states are counted down to −17 eV. A shell may have gaps between its marks, so its centre is a mean and needn't be a level. Weight in a distant band can pull a mark far out, and the centre too.", "Densities of states are of both spins, and are converged to about 5%, except beside narrow peaks and in dips. Those at the Fermi level are averaged over about 0.1 eV, so beside a steep edge they take in its tail.", "The rest of the states lies in shells that aren't named, such as most elements' outer s, or in no orbital, as between the atoms. Most metals' empty p shells aren't projected on, so their neighbours' counts and shares take in part of that weight."], "caution": "The crystal's structure or ground state is in some doubt; see the notes after the results.", "structure": {"cell": {"a": 4.522, "b": 13.554, "c": 6.247}, "sites": [["Ti", "4k", 0, 0, 0.2549], ["Ti", "8n", 0, 0.3331, 0.2436], ["Mo", "2b", 0.5, 0, 0], ["Al", "2c", 0.5, 0, 0.5], ["Al", "4i", 0, 0.1586, 0], ["Al", "4j", 0, 0.1689, 0.5]], "relaxed_in": "r²SCAN", "starting_structure": "a calculated one from the Alexandria database"}, "values": {"filled_shells": {"Ti 3d": {"electrons_per_atom": 3.0, "centre_eV": -1.8, "lower_mark_eV": -4.3, "upper_mark_eV": -0.3}, "Mo 4d": {"electrons_per_atom": 5.4, "centre_eV": -2.09, "lower_mark_eV": -3.9, "upper_mark_eV": -1.3}, "Al 3p": {"electrons_per_atom": 2.4, "centre_eV": -3.08, "lower_mark_eV": -6.3, "upper_mark_eV": -1.3}}, "states_at_the_fermi_level_per_eV_per_atom": 0.79, "mean_states_per_eV_per_atom_in_ranges_from_the_fermi_level": {"−1.5 to 0 eV": 0.62, "−0.3 to 0 eV": 0.67, "0 to 0.3 eV": 0.9, "0 to 1.5 eV": 1.24}, "shares_at_the_fermi_level_percent": {"Ti 3d": 82, "Al 3p": 7, "Mo 4d": 4, "the rest": 7}, "states_at_the_fermi_level_per_eV_per_atom_of_its_element": {"Ti 3d": 1.3, "Mo 4d": 0.34, "Al 3p": 0.13}}, "ground_state": {"method": "r²SCAN", "program": "our DFT code", "energy_above_hull_meV_per_atom": 66, "magnetic_order": "ferromagnetic", "kind_of_order_is_decided_in_this_method": false}, "notes_on_the_results": {"notes": ["Within 1.5 eV of the Fermi level the density of states, per eV and atom and averaged over about 0.1 eV, is highest (1.65) at +0.85 eV. Within 1.5 eV of the Fermi level it is lowest (0.32) at −0.55 eV.", "The remaining notes are on the crystal's structure and ground state.", "The magnetic order is undecided, since the lowest states are too close to rank with confidence. DFT often gives a metal weak moments that the real one lacks, so this one's may not be real."]}, "run_times": {"this_property": ["Our DFT code, r²SCAN single point with density of states (12 atoms, 384 k-points, 2,475-point k-mesh for the density of states, spin-polarised): 81 s on 16 vCPUs (AMD EPYC)."]}}